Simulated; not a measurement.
{"conductor": "Nb (bcc)", "boundary": "Σ21 (4-21)[11-2] symmetric tilt boundary", "disorientation_deg": 44.4, "series": ["The resistance of grain boundaries in Nb (bcc): symmetric tilt about [11-2]", "The resistance of the Σ21 (4-21)[11-2] symmetric tilt boundary in cubic conductors"], "method": "Landauer transmission at zero bias between two semi-infinite perfect crystals, from plane-wave PAW DFT in our DFT code, in r²SCAN, PBEsol and LAK (the meta-GGA of Lebeda, Aschebrock and Kümmel), all on one structure. The junction's potential comes from a slab of 135 atoms, with about 15 Å or more of each crystal, k-points that span 38 Å or more, a Gaussian smearing of 0.1 eV and no search for lower electronic states. Each crystal's potential comes from a bulk run of its own. The plane waves fade out smoothly around 330 eV in r²SCAN, 300 eV in PBEsol and 570 eV in LAK. The conductance per area, G, is averaged over the electrons' energies at 300 K, with the atoms at rest, and is summed over 270 inequivalent k-points in r²SCAN, which the program refined. With G₁ and G₂ the perfect crystals' ballistic conductances, the specific resistance is 1/G − (1/G₁ + 1/G₂)/2, a formula that takes the arriving electrons' directions to be randomised. 1 fΩ m² is 10⁻¹⁵ Ω m². In r²SCAN, PBEsol and LAK we left out the program's second self-consistent run, at 300 K and on refined k-points.", "structure_found_by": "The clean boundary is flat, ordered and at 0 K. 652 trials on interatomic potentials, ranked by the learned potential PET-MAD, proposed its forms. r²SCAN relaxed the best in a periodic bicrystal, whose boundaries are about 12 Å apart, and this is the lowest that ended soundly, or the simplest that ties with it. It was then set between two perfect crystals at r²SCAN's lattice, which were held at the offset of that bicrystal's grains, and r²SCAN relaxed the 19 Å between them again, in a slab with about 7 Å or more of each.", "tests": "On 15 ordered grain boundaries in 11 conductors, 25 Å of each crystal in the slab changed the resistance by at most 0.5%. Relaxing a region about 10 Å thicker around each of those boundaries changed its resistance by at most 2%. As a second code, SIESTA with TBtrans repeated 200 of our smaller ordered boundaries in PBEsol, on the same structures and by the same formula. Of those, 95 had a guest, and 183 were drawn at random. It gave no result on 2 more. Our DFT code's whole resistance differed from SIESTA's by a median 1.3%, and by at most 20%.", "lab_check": "This method missed its lab check. As a share of what measured polycrystals show for each boundary crossed, which is itself uncertain by up to twofold, the median resistance of clean coincidence boundaries was about 90% in Al, 20% in Cu and 20% in Ni. Against less certain measurements it was about 50% in Au and 80% in Mo. Aluminium's coherent twin resisted 9 times as much as in its one measurement, in each of two programs. Earlier studies by this method missed too, as real boundaries in bulk metals resisted more than the calculated ones.", "results": {"r²SCAN": {"specific_resistance_fOhm_m2": 0.575, "conductance_per_fOhm_m2": 0.9064, "perfect_crystal's_ballistic_conductance_per_fOhm_m2": 1.89, "percent_of_channels_reflected": 52.1, "program's_estimate_of_the_k_sum's_error_in_the_conductance_percent": 0.6}, "PBEsol": {"specific_resistance_fOhm_m2": 0.555, "conductance_per_fOhm_m2": 0.9281, "perfect_crystal's_ballistic_conductance_per_fOhm_m2": 1.91, "percent_of_channels_reflected": 51.5, "program's_estimate_of_the_k_sum's_error_in_the_conductance_percent": 0.6}, "LAK": {"specific_resistance_fOhm_m2": 0.6, "conductance_per_fOhm_m2": 0.8805, "perfect_crystal's_ballistic_conductance_per_fOhm_m2": 1.87, "percent_of_channels_reflected": 52.9, "program's_estimate_of_the_k_sum's_error_in_the_conductance_percent": 0.6}}, "range_across_methods_as_percent_of_their_mean": 7.9, "resistivity_that_one_such_boundary_across_a_line_every_10_nm_would_add_uOhm_cm": {"r²SCAN": 5.75, "PBEsol": 5.55, "LAK": 6.0}, "copper_calculated_likewise": {"boundary": "Σ5 (210)[001] symmetric tilt boundary", "specific_resistance_fOhm_m2": {"r²SCAN": 0.142, "PBEsol": 0.14, "LAK": 0.146}, "this_boundary's_over_that": {"r²SCAN": 4.0, "PBEsol": 4.0, "LAK": 4.1}}, "the_boundary": {"about": "In r²SCAN, for the clean boundary in the periodic bicrystal. A bond joins atoms within 3.99 Å. An atom is disturbed if its neighbours lie, as a root mean square, over a tenth of the shortest bond from their places in either grain.", "lattice_constants_A": [3.303, 3.303, 3.303], "energy_J_m2": 1.206, "excess_volume_A3_per_A2": 0.17, "repeat's_area_A2": 50.0, "the_boundary's_plane_is": "no mirror or glide plane", "disturbed_atoms_per_nm2": 30.0, "net_bonds_missing_per_nm2": 4.0, "shortest_distances_A": {"bicrystal": {"Nb–Nb": 2.48}, "bulk": {"Nb–Nb": 2.86}}}, "its_electrons": {"method": "r²SCAN", "percent_reflected_at_0.15_eV_below_the_Fermi_level_at_it_and_0.15_eV_above": [53, 52, 52], "least_and_most_Bader_charge_e": {"between_the_crystals": {"Nb": [-0.26, 0.18]}, "in_the_lower_crystal": {"Nb": -0.01}}}, "structure": {"repeat_in_the_plane_A": [[4.0459, -6.1801, 0.0], [4.0459, 6.1801, 0.0]], "lower_crystal": {"fills_the_heights_below_A": 3.139, "vectors_A": [[-4.0459, 6.1801, 0.0], [-4.0459, -6.1801, 0.0], [2.6972, 0.8829, 0.3604]], "atoms_A": [["Nb", 3.814, -1.394, 6.203]]}, "atoms_between_A": [["Nb", 2.474, -2.274, 3.317], ["Nb", 5.166, -1.39, 3.672], ["Nb", 3.81, 5.672, 4.045], ["Nb", 2.455, 0.371, 4.401], ["Nb", 5.156, 1.262, 4.748], ["Nb", 3.808, -4.029, 5.127], ["Nb", 2.466, 3.008, 5.478], ["Nb", 5.175, 3.909, 5.855], ["Nb", 3.812, -1.384, 6.193], ["Nb", 6.496, -0.515, 6.528], ["Nb", 1.12, 0.376, 6.944], ["Nb", 3.834, 1.242, 7.277], ["Nb", 6.519, 2.159, 7.65], ["Nb", 5.156, -3.156, 8.021], ["Nb", 3.844, 3.907, 8.354], ["Nb", 2.466, -1.341, 8.764], ["Nb", 5.127, -0.445, 9.028], ["Nb", 3.81, -5.782, 9.4], ["Nb", 2.463, 1.221, 9.866], ["Nb", 5.16, 2.221, 10.179], ["Nb", 3.86, -3.142, 10.526], ["Nb", 2.557, 3.87, 10.638], ["Nb", 0.99, -1.265, 11.47], ["Nb", 3.618, -0.403, 11.62], ["Nb", 6.438, 0.458, 11.748], ["Nb", 5.626, -2.106, 12.904], ["Nb", 2.787, -3.075, 12.963], ["Nb", 4.162, 2.281, 12.986], ["Nb", 1.505, 1.353, 13.168], ["Nb", 7.048, 0.461, 14.18], ["Nb", 4.243, -0.296, 14.368], ["Nb", 1.595, -1.207, 14.539], ["Nb", 2.98, 3.999, 15.14], ["Nb", 4.256, -3.006, 15.416], ["Nb", 5.603, 2.342, 15.762], ["Nb", 2.936, 1.397, 16.046], ["Nb", 4.316, -5.647, 16.452], ["Nb", 5.608, -0.34, 16.866], ["Nb", 2.917, -1.23, 17.183], ["Nb", 4.279, 4.044, 17.533], ["Nb", 5.613, -3.017, 17.916], ["Nb", 2.929, -3.885, 18.286], ["Nb", 4.294, 1.403, 18.636], ["Nb", 1.586, 0.518, 18.965], ["Nb", 6.959, -0.374, 19.366], ["Nb", 4.266, -1.238, 19.727], ["Nb", 1.574, -2.124, 20.07], ["Nb", 2.923, 3.152, 20.433], ["Nb", 4.275, -3.902, 20.781], ["Nb", 5.632, 1.399, 21.157], ["Nb", 2.937, 0.507, 21.515]], "upper_crystal": {"fills_the_heights_above_A": 21.695, "vectors_A": [[4.0459, -6.1801, 0.0], [4.0459, 6.1801, 0.0], [-2.6972, -0.8829, 0.3604]], "atoms_A": [["Nb", 4.278, 1.394, 18.631]]}}, "run_times": ["r²SCAN relaxation between two leads, in our DFT code (89 atoms): 429 s on 32 vCPUs (AMD EPYC 9755).", "r²SCAN transmission in our DFT code (135 atoms): 969 s on 32 vCPUs (AMD EPYC).", "PBEsol transmission in our DFT code (135 atoms): 936 s on 32 vCPUs (AMD EPYC).", "LAK transmission in our DFT code (135 atoms): 2,158 s on 32 vCPUs (AMD EPYC)."]}